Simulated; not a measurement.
{"formula": "CaFeSi2O6", "space_group": "C2/c", "property": "relaxed structure and ground state", "method": {"name": "PBE+D3", "program": "dft", "in_general": "The crystal is relaxed with density functional theory in a plane-wave PAW code, using PBE+D3, with spin. That is PBE, a GGA functional, with the D3(BJ) correction for dispersion forces. DFT starts from a learned potential's guess (PET-MAD or PET-OMat) where that lies near the starting structure, and from the starting structure too where the guess goes far. A few collinear magnetic orders are tried wherever a moment survives, and the relaxation keeps the starting symmetry unless such an order lowers it. All this is at 0 K, for perfectly ordered crystals, without zero-point energy, spin–orbit coupling or a Hubbard U."}, "values": {"volume_Å3_per_atom": 11.18, "density_g_per_cm3": 3.68, "formation_energy_eV_per_atom": -2.559, "band_gap_eV": 0.32, "least_direct_gap_eV": 0.32, "magnetic_order": "antiferromagnetic", "net_spin_moment_μB_per_formula_unit": 0.0, "largest_atomic_spin_moment_μB": 3.4}, "structure": {"cell": {"a": 9.964, "b": 8.888, "c": 5.199, "beta": 103.67}, "sites": [["Ca", "4e", 0, 0.1965, 0.25], ["Fe", "4e", 0, 0.5811, 0.25], ["Si", "8f", 0.2105, 0.0966, 0.7672], ["O", "8f", 0.1227, 0.4046, 0.1552], ["O", "8f", 0.1341, 0.252, 0.6707], ["O", "8f", 0.1483, 0.0238, 0.0136]], "relaxed_in": "PBE+D3", "starting_structure": "a measured one from the Crystallography Open Database", "before_relaxation": {"space_group": "C2/c", "cell": {"a": 9.845, "b": 9.029, "c": 5.245, "beta": 104.78}, "sites": [["Ca", "4e", 0, 0.1997, 0.25], ["Fe", "4e", 0, 0.5925, 0.25], ["Si", "8f", 0.2122, 0.0924, 0.7675], ["O", "8f", 0.1196, 0.4099, 0.1523], ["O", "8f", 0.1372, 0.2464, 0.6768], ["O", "8f", 0.1499, 0.0197, 0.0074]]}}, "measured": ["Measured at 298 K: a = 9.845 Å, b = 9.029 Å, c = 5.245 Å and β = 104.78° (Redhammer, American Mineralogist, 2006; COD 9010072). The relaxed volume is 0.8% smaller. In the measured cell, the relaxed fractional coordinates put every atom within 0.11 Å of its measured place."], "notes_on_the_results": {"notes": ["Relaxed CaFeSi₂O₆: space group C2/c, 20 atoms in the primitive cell, 11.18 Å³ per atom, 3.68 g/cm³", "Neighbours: Ca has 8 O (4 at 2.33 and 4 at 2.63 Å). Fe has 6 O (2 at 2.10, 2 at 2.12 and 2 at 2.18 Å) [FeO₆ octahedron, angles 84 to 93°]. Si has 4 O at 1.60 to 1.70 Å [SiO₄ tetrahedron, angles 102 to 118°]. O1 has 1 Si at 1.61 Å, 2 Fe at 2.12 and 2.18 Å and 1 Ca at 2.33 Å. O2 has 1 Si at 1.60 Å, 1 Fe at 2.10 Å and 1 Ca at 2.33 Å. O3 has 2 Si at 1.68 and 1.70 Å (135° apart) and 2 Ca at 2.63 Å. The shortest Fe–Fe distance is 2.97 Å, Si–Si 3.12 Å, Ca–Si 3.12 Å, Ca–Fe 3.27 Å and Fe–Si 3.31 Å.", "Formation energy: −2.559 eV per atom, from fcc Ca (space group Fm-3m), ferromagnetic bcc Fe (space group Im-3m), Si (space group Fd-3m) and O₂ molecules.", "Magnetism: antiferromagnetic, with no net moment. Spins are parallel out to 5.20 Å, and opposed in all of the Fe–Fe pairs at 5.87 Å and in all at 6.68 Å. The spins form alternating (100) layers, 4.8 Å apart. The moments within atomic spheres, whose radii are about 0.4 of each atom's shortest bond and so grow with it, are Fe ±3.40, O1 ±0.07, O2 ±0.04 μB.", "This is the lowest state found from 11 collinear starts. On the structure relaxed from parallel spins, rougher runs with fewer k-points give the states these energies in meV per Fe, by the share of Fe–Fe pairs that are opposed: this order (none at 2.97 Å, all at 5.87 Å and all at 6.68 Å), −3.1; none at 2.97 Å, half at 5.87 Å and half at 6.68 Å, −1.6; parallel, 0; half at 2.97 Å, all at 5.87 Å and half at 6.68 Å, +89; all at 2.97 Å, all at 5.87 Å and none at 6.68 Å, +165. With the full k-points, and relaxed only where that promised a gain, this state lies 3.1 meV per Fe below parallel spins. Relaxing this order promised next to no gain, so its structure is the one to which the parallel start relaxed. The list leaves out further states, from +90 up.", "Band gap (PBE+D3): 0.32 eV, direct. That is in the zone of the magnetic cell, which is twice as large as the crystal's primitive cell and folds its bands."]}, "run_times": {"this_calculation": ["PBE+D3 single point, 5 runs (20 atoms): from 5 s (60 k-points, light settings) to 57 s (60 k-points, spin-polarised, light settings) on 4 vCPUs, summing to 2.1 min.", "PBE+D3 single point, 11 runs (spin-polarised): from 9 s (40 atoms, 32 k-points, light settings) to 53 s (40 atoms, 90 k-points) on 16 vCPUs, summing to 3.2 min.", "PBE+D3 relaxation (20 atoms, 168 k-points, spin-polarised, 12 steps): 77 s on 16 vCPUs (AMD EPYC).", "PBE+D3 single point with band energies, 2 runs (40 atoms, 90 k-points, spin-polarised): 60 s (bands at 125 k-points) and 78 s (bands at 25 k-points) on 16 vCPUs.", "s-dftd3, D3 dispersion energies at several volumes (20 atoms): 1 s on 4 vCPUs (AMD EPYC).", "Together these used 2.0 vCPU-hours."]}}